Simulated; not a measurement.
{"formula": "Sc5Ni2In4", "space_group": "Pbam", "property": "Bader charges", "method": {"name": "r²SCAN, with Bader's analysis of the density", "program": "our DFT code", "known_error": "In our tests on over 100 crystals, our DFT code's and VASP's mean charges of an element differed by 0.01 e in the median, and by about 0.3 e at most, in perchlorates, where our DFT code's match a calculation with all the electrons."}, "notes": ["Sites are numbered by element in the order of the structure's list, and are given only where an element's atoms differ by 0.05 e or more.", "A Bader charge is not an oxidation state: in a salt it's usually smaller, and in an alloy it also counts how the atoms share the space.", "Our own script averages the atoms' charges, and gives any maximum of the density on a bond between two like atoms of a non-metal or metalloid to those atoms.", "Electrons between the atoms, as in an electride, count as an atom's unless the density has a maximum there."], "caution": "The crystal's structure or ground state is in some doubt; see the notes after the results.", "structure": {"cell": {"a": 7.557, "b": 17.161, "c": 3.35}, "sites": [["Sc", "2a", 0, 0, 0], ["Sc", "4g", 0.123, 0.4128, 0], ["Sc", "4g", 0.2469, 0.721, 0], ["Ni", "4h", 0.0387, 0.3052, 0.5], ["In", "4h", 0.0709, 0.8478, 0.5], ["In", "4h", 0.2015, 0.568, 0.5]], "relaxed_in": "r²SCAN", "starting_structure": "a calculated one from the Open Quantum Materials Database"}, "values": {"mean_charges_e": {"Sc": 1.43, "Ni": -1.45, "In": -1.06}, "charges_of_unlike_sites_e": {"Sc1": 1.31, "Sc2": 1.4, "Sc3": 1.51, "In1": -0.95, "In2": -1.17}, "mean_basin_volumes_Å3": {"Sc": 12.3, "Ni": 20.7, "In": 28.6}}, "ground_state": {"method": "r²SCAN", "program": "our DFT code", "energy_above_hull_meV_per_atom": 0, "magnetic_order": "antiferromagnetic", "kind_of_order_is_decided_in_this_method": false}, "notes_on_the_results": {"notes": ["The remaining notes are on the crystal's structure and ground state.", "The magnetic order is undecided, since the lowest states are too close to rank with confidence. DFT often gives a metal weak moments that the real one lacks, so this one's may not be real."]}, "run_times": {"this_property": ["Our DFT code, r²SCAN single point with Bader charges (44 atoms, 110 k-points, spin-polarised): 19 min on 16 vCPUs (AMD EPYC)."]}}